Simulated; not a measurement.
{"material": "ZnO with Mg on 58.3% of the cation sites, stress-free", "series": ["ZnO with n Mg on cation sites, in a cell of 48 formula units, stress-free: the number n changes"], "method": "Plane-wave PAW DFT in our DFT code, with static nuclei, in a neutral periodic cell of 48 formula units, Mg28Zn20O48. Structures were searched with the learned potential PET-MAD, which also proposed the steps, and relaxed on r²SCAN+rVV10's forces at the k-point (¼, ¼, ¼). Values in r²SCAN, PBEsol and LDA are each relaxed again in that functional, on its own lattice, and HSE06's are single points on the r²SCAN+rVV10 structures. Energies, gaps and charges are taken on four k-points that include Γ, after a search for lower electronic states, which also tries spin in the main method, and in the others if the gap is narrow. A gap is between the last filled and the first empty level there, a defect's included. The smooth cutoff is centred at 570 eV, or 510 eV in HSE06. The cell's size and c/a are free, and it keeps its hexagonal or cubic shape. The cations are in one fixed quasi-random arrangement. Coordinations are Hoppe's effective ones, with their weighted bond lengths. The layered structure is the wurtzite's own cell, relaxed with each column's mean buckling held at zero, so it needn't be a minimum. Rock salt and zinc blende have a quasi-random arrangement of their own. Two cells' levels are lined up by the mean electrostatic potential at their O atoms. There is no vibrational, surface or interface energy.", "known_errors": ["The checks against measurements give mean differences, for r²SCAN+rVV10 unless another method is named. Our marks were set beforehand. A value's is in brackets, and changes between compositions or stresses have to be within 50% of their size, with 80% going the right way.", "The lattice constant a, against AlScN and GaScN films: 0.8% off on 13 values (mark 1%); the changes are 31% off; 9 of 9 go the right way. This met our marks.", "The ratio c/a, against AlScN, AlBN, GaScN and ZnMgO films: 0.9% off on 20 values (mark 1.5%); the changes are 33% off; 12 of 12 go the right way. This met our marks.", "The HSE06 gap, against AlScN, AlBN, AlYN and ZnMgO films: 12% off on 13 values (mark 10%); the changes are 39% off; 7 of 8 go the right way. This missed our marks.", "The dopant's share past which rock salt is lower than wurtzite, against where it first appears in films: 33% off on 4 values (mark 25%). This missed our marks. It's 49% against 35 to 40% in AlScN, 37% against 58% in ZnMgO, and 19% against 30% in AlCrN.", "Other dopants weren't checked, nor the effects of vacancies or strain.", "VASP's r²SCAN+rVV10 differs by 1% on 7 energies (of 339 meV per formula unit on average).", "In undoped crystals, on 33 energies (of 350 meV per formula unit on average), the differences from the RPA are 3% for r²SCAN+rVV10, 5% for r²SCAN, 9% for PBEsol, 6% for LDA and 4% for HSE06.", "A doped cell's stress-free phases are searched twice, the second time harder. So a lower form may remain.", "Another quasi-random arrangement of the dopants changed 36 energies between phases by 5% on average, and 27 meV per formula unit at most."], "energy_over_the_wurtzite_phase_meV_per_formula_unit": {"layered hexagonal (held flat)": {"r²SCAN+rVV10": -13.1, "r²SCAN": -1.7, "PBEsol": -0.5, "LDA": -12.4, "HSE06": 12.1, "methods_agree_on_the_sign": "no"}, "rock salt": {"r²SCAN+rVV10": -89.2, "r²SCAN": -43.5, "PBEsol": -42.2, "LDA": -75.2, "HSE06": 2.4, "methods_agree_on_the_sign": "no"}, "zinc blende": {"r²SCAN+rVV10": 40.7, "r²SCAN": 40.8, "PBEsol": 36.5, "LDA": 36.1, "HSE06": 44.7, "methods_agree_on_the_sign": "yes"}}, "lowest_of_these": {"r²SCAN+rVV10": "rock salt", "r²SCAN": "rock salt", "PBEsol": "rock salt", "LDA": "rock salt", "HSE06": "wurtzite"}, "changes": {"from": "ZnO, stress-free", "the layered hexagonal (held flat) phase's energy over the wurtzite phase's, in meV per formula unit": {"r²SCAN+rVV10": -120.7, "r²SCAN": -120.5, "PBEsol": -122.2, "LDA": -136.8, "HSE06": -119.1, "methods_agree_on_the_sign": "yes"}, "the rock salt phase's energy over the wurtzite phase's, in meV per formula unit": {"r²SCAN+rVV10": -240.9, "r²SCAN": -249.4, "PBEsol": -266.4, "LDA": -291.9, "HSE06": -261.0, "methods_agree_on_the_sign": "yes"}, "the zinc blende phase's energy over the wurtzite phase's, in meV per formula unit": {"r²SCAN+rVV10": 23.3, "r²SCAN": 22.8, "PBEsol": 22.5, "LDA": 22.9, "HSE06": 21.8, "methods_agree_on_the_sign": "yes"}, "the wurtzite phase's gap, in eV": {"r²SCAN+rVV10": 1.47, "r²SCAN": 1.45, "PBEsol": 1.36, "LDA": 1.4, "HSE06": 1.35, "methods_agree_on_the_sign": "yes"}, "the wurtzite phase's last filled and first empty levels, in eV": {"HSE06": [-1.02, 0.33]}}, "phases": {"wurtzite": {"search": "PET-MAD relaxed 51 starts, of which 51 kept this phase, and r²SCAN+rVV10 refined 2.", "r²SCAN+rVV10": {"a_A": 3.252, "c_A": 5.118, "c_over_a": 1.574, "mean_u": 0.3867, "least_and_most_buckling_of_a_column_A": [0.57, 0.58], "volume_per_cation_site_A3": 23.43, "by_element": {"Mg": {"coordination": 4.0, "bond_A": 1.964, "bader_charge_e": 1.73}, "Zn": {"coordination": 4.0, "bond_A": 1.975, "bader_charge_e": 1.27}, "O": {"coordination": 4.0, "bond_A": 1.968, "bader_charge_e": -1.54}}}, "r²SCAN": {"a_A": 3.258, "c_A": 5.137}, "PBEsol": {"a_A": 3.26, "c_A": 5.14}, "LDA": {"a_A": 3.222, "c_A": 5.076}, "gap_eV": {"r²SCAN+rVV10": 2.68, "r²SCAN": 2.71, "PBEsol": 2.08, "LDA": 2.21, "HSE06": 3.92}}, "layered hexagonal (held flat)": {"r²SCAN+rVV10": {"a_A": 3.459, "c_A": 4.261, "c_over_a": 1.232, "mean_u": 0.5, "least_and_most_buckling_of_a_column_A": [0.0, 0.0], "volume_per_cation_site_A3": 22.07, "by_element": {"Mg": {"coordination": 4.9, "bond_A": 2.032, "bader_charge_e": 1.74}, "Zn": {"coordination": 4.8, "bond_A": 2.044, "bader_charge_e": 1.29}, "O": {"coordination": 4.8, "bond_A": 2.037, "bader_charge_e": -1.55}}}, "r²SCAN": {"a_A": 3.466, "c_A": 4.273}, "PBEsol": {"a_A": 3.468, "c_A": 4.284}, "LDA": {"a_A": 3.428, "c_A": 4.225}, "gap_eV": {"r²SCAN+rVV10": 2.38, "r²SCAN": 2.42, "PBEsol": 1.79, "LDA": 1.91, "HSE06": 3.62}, "last_filled_and_first_empty_levels'_shifts_from_the_wurtzite_phase_eV": {"HSE06": [0.5, 0.2]}}, "rock salt": {"search": "PET-MAD relaxed 51 starts, of which 51 kept this phase, and r²SCAN+rVV10 refined 2.", "r²SCAN+rVV10": {"a_A": 4.221, "volume_per_cation_site_A3": 18.8, "by_element": {"Zn": {"coordination": 6.0, "bond_A": 2.124, "bader_charge_e": 1.32}, "Mg": {"coordination": 6.0, "bond_A": 2.101, "bader_charge_e": 1.75}, "O": {"coordination": 6.0, "bond_A": 2.11, "bader_charge_e": -1.57}}}, "r²SCAN": {"a_A": 4.232}, "PBEsol": {"a_A": 4.236}, "LDA": {"a_A": 4.183}, "gap_eV": {"r²SCAN+rVV10": 3.16, "r²SCAN": 3.15, "PBEsol": 2.36, "LDA": 2.62, "HSE06": 4.33}, "last_filled_and_first_empty_levels'_shifts_from_the_wurtzite_phase_eV": {"HSE06": [0.51, 0.93]}}, "zinc blende": {"search": "PET-MAD relaxed 51 starts, of which 51 kept this phase, and r²SCAN+rVV10 refined 2.", "r²SCAN+rVV10": {"a_A": 4.545, "volume_per_cation_site_A3": 23.47, "by_element": {"Zn": {"coordination": 4.0, "bond_A": 1.975, "bader_charge_e": 1.25}, "Mg": {"coordination": 4.0, "bond_A": 1.963, "bader_charge_e": 1.73}, "O": {"coordination": 4.0, "bond_A": 1.968, "bader_charge_e": -1.53}}}, "r²SCAN": {"a_A": 4.556}, "PBEsol": {"a_A": 4.559}, "LDA": {"a_A": 4.504}, "gap_eV": {"r²SCAN+rVV10": 2.58, "r²SCAN": 2.62, "PBEsol": 1.98, "LDA": 2.11, "HSE06": 3.81}, "last_filled_and_first_empty_levels'_shifts_from_the_wurtzite_phase_eV": {"HSE06": [-0.02, -0.13]}}}, "r²SCAN+rVV10_structure_of_the_wurtzite_phase": {"cell_A": [[9.756, 0.0, 0.0], [0.0, 11.265, 0.0], [0.0, 0.0, 10.235]], "fractional_positions": {"Mg": "0.9987 0.9990 0.9980; 0.9993 0.1659 0.2478; 0.1668 0.4162 0.2483; 0.9997 0.4999 0.9987; 0.1666 0.7496 0.0003; 0.1647 0.9162 0.2508; 0.9993 0.4977 0.5003; 0.1650 0.7500 0.4999; 0.1666 0.9166 0.7508; 0.3327 0.0002 0.0008; 0.5008 0.2520 0.9992; 0.3341 0.1680 0.2502; 0.3337 0.0010 0.5003; 0.3334 0.1665 0.7503; 0.5019 0.4175 0.7489; 0.3357 0.5004 0.0007; 0.4988 0.7503 0.9991; 0.3339 0.6667 0.2522; 0.3322 0.4991 0.5001; 0.5019 0.7504 0.5008; 0.3321 0.6659 0.7508; 0.6678 0.9983 0.9980; 0.6666 0.1664 0.2490; 0.8331 0.4158 0.2476; 0.8349 0.7502 0.9974; 0.6674 0.6688 0.2489; 0.6692 0.4996 0.4980; 0.8325 0.9172 0.7474", "Zn": "0.1681 0.2499 0.0008; 0.0014 0.0012 0.5018; 0.1662 0.2517 0.4994; 0.9999 0.1683 0.7503; 0.1680 0.4164 0.7522; 0.9998 0.6661 0.2496; 0.0010 0.6663 0.7506; 0.4995 0.4155 0.2515; 0.5007 0.2500 0.5019; 0.5000 0.9169 0.2495; 0.4982 0.9169 0.7512; 0.8327 0.2497 0.0003; 0.6652 0.0006 0.5002; 0.8334 0.2504 0.4994; 0.6665 0.1671 0.7511; 0.8323 0.4176 0.7518; 0.6643 0.4998 0.0018; 0.8340 0.9166 0.2506; 0.8328 0.7478 0.4997; 0.6671 0.6658 0.7517", "O": "0.0002 0.9999 0.1908; 0.1666 0.2494 0.1948; 0.0001 0.1667 0.4409; 0.1662 0.4179 0.4409; 0.0001 0.0003 0.6958; 0.1674 0.2501 0.6933; 0.0003 0.1666 0.9446; 0.1678 0.4177 0.9463; 0.9998 0.4987 0.1915; 0.1680 0.7500 0.1938; 0.0002 0.6646 0.4440; 0.1676 0.9165 0.4437; 0.0005 0.4990 0.6933; 0.1674 0.7507 0.6929; 0.0008 0.6661 0.9441; 0.1666 0.9163 0.9439; 0.3313 0.0010 0.1942; 0.5004 0.2495 0.1915; 0.3336 0.1669 0.4432; 0.5004 0.4174 0.4463; 0.3316 0.0006 0.6930; 0.4994 0.2506 0.6959; 0.3352 0.1665 0.9431; 0.4996 0.4170 0.9408; 0.3332 0.5006 0.1937; 0.4995 0.7494 0.1924; 0.3336 0.6669 0.4454; 0.4990 0.9165 0.4438; 0.3346 0.5000 0.6931; 0.4992 0.7492 0.6939; 0.3329 0.6664 0.9436; 0.4992 0.9169 0.9450; 0.6670 0.0001 0.1911; 0.8330 0.2494 0.1941; 0.6665 0.1667 0.4414; 0.8340 0.4166 0.4402; 0.6657 0.0002 0.6942; 0.8329 0.2507 0.6930; 0.6658 0.1657 0.9452; 0.8325 0.4171 0.9452; 0.6665 0.5010 0.1961; 0.8337 0.7503 0.1903; 0.6659 0.6661 0.4411; 0.8336 0.9165 0.4454; 0.6671 0.5003 0.6904; 0.8335 0.7500 0.6942; 0.6665 0.6673 0.9459; 0.8333 0.9160 0.9397"}}, "run_times": ["one phase's search with PET-MAD, and its r²SCAN+rVV10 relaxations in our DFT code, 3 runs (96 atoms): 106 to 108 s each on 4 vCPUs (AMD EPYC).", "one phase's search with PET-MAD, and its r²SCAN+rVV10 relaxations in our DFT code, 3 runs (96 atoms): 121 to 143 s each on 8 vCPUs (AMD EPYC).", "one route's r²SCAN+rVV10 relaxations and elastic bands in our DFT code, with starts and steps from PET-MAD (96 atoms): 616 s on 4 vCPUs (AMD EPYC).", "r²SCAN+rVV10 single points in our DFT code, with a search for lower electronic states and Bader charges (96 atoms): 321 s on 8 vCPUs (AMD EPYC).", "the phases, bands and saddle relaxed again in r²SCAN, in our DFT code, with steps from PET-MAD (96 atoms): 738 s on 4 vCPUs (AMD EPYC).", "r²SCAN single points in our DFT code, with a search for lower electronic states (96 atoms): 100 s on 8 vCPUs (AMD EPYC).", "the phases, bands and saddle relaxed again in PBEsol, in our DFT code, with steps from PET-MAD (96 atoms): 374 s on 4 vCPUs (AMD EPYC).", "PBEsol single points in our DFT code, with a search for lower electronic states (96 atoms): 71 s on 8 vCPUs (AMD EPYC).", "the phases, bands and saddle relaxed again in LDA, in our DFT code, with steps from PET-MAD (96 atoms): 310 s on 4 vCPUs (AMD EPYC).", "LDA single points in our DFT code, with a search for lower electronic states (96 atoms): 67 s on 8 vCPUs (AMD EPYC).", "HSE06 single points in our DFT code, with a search for lower electronic states (96 atoms): 48 s on one H200."]}